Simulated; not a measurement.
{"series": "The residual resistivity of FeSi2 (α phase, with no vacancies) with defects, about 6 for each 100 of all the crystal's sites", "what_changes": "the defect", "about": "These values are gathered from the members' own records, and the series may have further members that aren't given here. A pair of members is compared in the methods that have both. The methods disagree on it if two put it in opposite orders, each by more than any stated margin, and it's otherwise too close to tell if one is within that margin. Signs are counted likewise. A percentage is null where the mean size is within the margin. Agreement between methods doesn't show that they're right.", "quantities": [{"quantity": "the residual resistivity, in µΩ·cm", "methods_and_checks": ["The Kubo–Greenwood formula on plane-wave DFT in VASP, with our own extrapolation from an added scattering rate η to none, in three random supercells of about 200 sites, with their atoms at rest after relaxations by a learned potential and then PBEsol. The cells' scatter leaves a value unsure by several per cent or more, in all the methods alike, so close members' order is unsure. We didn't calculate whether a crystal would hold so much disorder. We compared about 680 of our results with about 3 defects for each 100 sites, in PBEsol, with the dilute limit by another method and program, which they needn't match exactly. In hosts with ample carriers, about 530 defects with no spin gave a median of 0.99 times that limit, with four fifths between 0.78 and 1.22 times, and all between 0.3 and 2.5. Another 70 weak scatterers, whose limit is under 5 µΩ·cm, gave 0.8 to 2.3 times, and 34 that were run with spin 0.2 to 1.9. In semimetals and other hosts with few carriers, 46 gave 0.1 to 3.3 times. That leaves out the cases that we call unresolved and ten whose guests lay in another place, and no larger amount was compared. The functionals share these errors, so their spread is no bound on them. This method narrowly passed its lab check on crystals. r²SCAN (or PBEsol, for three with moments) was off by a factor of 1.32 on average, where our limit for passing is 1.35, against the measured residual resistivities of 21 crystals with 2 to 26% of vacancies or solutes. It gave 0.6 to 1.3 times the measured value, but 3.5 times for one nitride whose perfect crystal is unstable. It put in the right order all ten pairs that differ only in amount, and whose measured values differ by over 20%. None had interstitials or exchanged atoms, and none was of NiAl, TiN, Ru, Mo, Rh or Ir."], "members": [{"member": "Fe on sites of Si", "note": "Its moments are collinear, in the lowest order of one or two starts, and its electrons' spins never flip. Unaligned moments or spin–orbit coupling could raise the value. r²SCAN tends to overestimate metals' moments. Above about 300 µΩ·cm, localisation and the functionals' too small gaps matter, so the true value may be far higher. The perfect crystal should give zero, but gives 33 µΩ·cm in PBEsol, 22 µΩ·cm in r²SCAN and 38 µΩ·cm in LDA, as the fit can take low transitions between a crystal's own bands for scattering. This value may be too high by about as much. The perfect crystal has few or slow carriers, which so few k-points sample poorly, so with few or weak defects the value may be off severalfold. The methods differ by over 30%. ", "PBEsol": 299.0, "r²SCAN": 237.0, "LDA": 323.0}, {"member": "Si on sites of Fe", "note": "Its moments began parallel, and its electrons' spins never flip. Unaligned moments or spin–orbit coupling could raise the value. r²SCAN tends to overestimate metals' moments. Above about 300 µΩ·cm, localisation and the functionals' too small gaps matter, so the true value may be far higher. The perfect crystal should give zero, but gives 33 µΩ·cm in PBEsol and 38 µΩ·cm in LDA, as the fit can take low transitions between a crystal's own bands for scattering. This value may be too high by about as much. The perfect crystal has few or slow carriers, which so few k-points sample poorly, so with few or weak defects the value may be off severalfold. A cell changed its shape by 3%, which a film's surroundings might not allow.", "PBEsol": 276.0, "r²SCAN": 339.0, "LDA": 270.0}], "agreement": {"margin": 2.0, "all methods": {"on_each_member's_sign": {"agree": 2, "disagree": 0}, "on_each_pair's_order": {"agree": 0, "disagree": 1}}, "r²SCAN against PBEsol": {"on_each_member's_sign": {"agree": 2, "disagree": 0}, "on_each_pair's_order": {"agree": 0, "disagree": 1}, "mean_difference": 0.5, "mean_absolute_difference_as_percent_of_the_mean_size": 21.7, "mean_absolute_difference_in_changes_between_members_as_percent_of_their_mean_size": 543.5}, "LDA against PBEsol": {"on_each_member's_sign": {"agree": 2, "disagree": 0}, "on_each_pair's_order": {"agree": 1, "disagree": 0}, "mean_difference": 9.0, "mean_absolute_difference_as_percent_of_the_mean_size": 5.2, "mean_absolute_difference_in_changes_between_members_as_percent_of_their_mean_size": 130.4}}}]}